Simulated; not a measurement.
{"kind": "the pinning of a ferroelectric domain wall by a point defect", "material": "AlN", "phase": "wurtzite (P6₃mc), whose non-polar parent has flat hexagonal layers. That phase is assumed, and needn't be the stable one, nor switch in practice", "condition": "a bulk crystal strained across its polar axis, by +4% in both directions, with c relaxed, as in a film", "wall": "180° wall on (10-10), the zigzag inversion boundary IDB*", "defect": "Sc in place of Al, neutral", "site": "at (0.333, 0.667, 0) of the non-polar parent's cell", "method": "Plane-wave PAW DFT at 0 K, with no applied field and no zero-point energy, in our DFT code, whose builds are named with the runs below. The main method is r²SCAN+rVV10, on whose forces the structures were relaxed. The periodic cell has 216 sites and two walls, and is 25 Å long. Its vectors are held at the clean cell's, midway through a step. The defect repeats every 9.7 Å along the wall, one to 94 Å², and every energy is for that area. One wall was put at 4 places, 2.8 Å apart. At each, the defect began on its own site, wherever the switching had carried that, and its diffusion wasn't searched. Deep in a domain the defect lies 7.5 Å or more from either wall. Each time DFT relaxed it, the learned potential PET-MAD then relaxed 11 shaken copies, and DFT tried the lowest other forms that it found, and those from the wall's other places, if any. A wall's stated distance leaves out any slide or lean of under a fifth of a step. At its lowest place, the host's moves and any empty site count from a clean cell whose wall lies only about there, which can shift them by 0.1 Å or more. A climbing elastic band joins each place to the next. It began on the clean wall's path, and on another too where PET-MAD found a lower one from other orders of the moving rows. The wall was held flat, so that all the rows of atoms in one plane reverse together, and PET-MAD proposed the band's steps. A wall that moves row by row meets lower barriers. The values in r²SCAN, PBEsol, LDA and HSE06 are single points on the main method's structures, stretched to each one's own lattice, which tend to agree better than separate relaxations would. Our DFT code's energies are on a shifted 2×2×1 k-mesh, at a cutoff of 540 eV (510 in HSE06). Its search for lower electronic states was on for each of those points, which were closed shells, without spin.", "numerical_checks": "For 55 cases in AlN, GaN and ZnO, a cell of 1.5 or 2 times the area, with longer columns, changed 54 bindings by 0.012 eV on average (7% of their mean size, and 0.15 eV at most, though some under 0.04 eV rose by half or more), and one by 0.22 eV, or 46% (GaN's N vacancy with a charge of +3, which took another form in the wider cell). But the barrier through the defect, less the clean wall's, fell in 46 of the 47 that have one, on average by about 100% of its mean size, and in nine enough to change its sign. For three defects in PbTiO₃, at 2.25 times the area, those two changes were 27% and 87%. For six at HfO₂'s Pbca wall, at twice the area, they were 7% and 104%, and for a charged vacancy the second changed sign. At another of HfO₂'s (010) walls three bindings fell by 8 to 38%, most for a charged vacancy that had held the wall partway through a step. So barriers, and such bindings, hold only for the cell that is named. Other walls of fluorites, and the niobates, hadn't been compared so. In 16 cases VASP's bindings on the same structures differed by 4% on average. Three times as many shaken copies changed none of 15 defects in AlN, HfO₂ and PbTiO₃ by over 1 meV, but shakes can miss a lower form altogether. Only fluorites can have had such starts, and the method says if they did. ", "series": ["The 180° wall on (10-10), the zigzag inversion boundary IDB*, in AlN, a bulk crystal strained across its polar axis, by +4% in both directions, with c relaxed, as in a film, with a defect at (0.333, 0.667, 0) of the non-polar parent's cell, in a supercell of 216 sites, changing the defect", "The 180° wall on (10-10), the zigzag inversion boundary IDB*, in AlN, with Sc in place of Al, neutral, at (0.333, 0.667, 0) of the non-polar parent's cell, changing the biaxial strain"], "lab_check": "No measured barrier or binding energy was found, nor any directly measured wall energy, so those are unchecked. The main method met five of six marks on walls' structure and gap, which were set beforehand. At GaN's (10-10) wall one domain's Ga layers lie 7.5 pm along c from the other's N layers, against a measured 8 ± 1 (7% less), and the wall expands by 4.7 pm, against 0 ± 4, which is the miss (1.7% of the planes' spacing; Labat et al., doi:10.1021/acsnano.5b03857). That plane is lower than (11-20), as is seen. The gap there is unchanged within 0.4%, where luminescence suggests a fall of 0.55% (arXiv:1607.04036). That met its mark only barely, so small changes of a gap shouldn't be trusted. In GaN with 31% Sc, the steps between facing columns are 2% larger for the metals, and 15% smaller for N, than those imaged in a film that its authors modelled at that share (arXiv:2312.08645).", "frame": "The wall lies in the xy plane, with the domain A above it and B below, and a step moves it upwards, so that B grows. From the non-polar parent, A's cations are shifted against its anions towards +x, and B's towards −x, and at a 90° wall both towards +z as well. A row is a line of atoms along x.", "meanings": "The binding energy is how far the lowest of the wall's places lies below the defect deep in the domain that it prefers. It's about zero or negative for a defect that repels the wall. The highest climb is the largest rise from any place to a later one as the wall passes, where steps beyond those calculated are taken to have the clean barrier.", "binding_energy_eV": {"r²SCAN+rVV10": 0.164, "r²SCAN": 0.159, "PBEsol": 0.161, "LDA": 0.169, "HSE06": 0.164}, "energy_deep_in_B_less_that_deep_in_A_eV": {"r²SCAN+rVV10": 0.0, "r²SCAN": 0.0, "PBEsol": 0.0, "LDA": 0.0, "HSE06": 0.0}, "clean_wall's_barrier_eV": {"r²SCAN+rVV10": 2.007, "r²SCAN": 2.039, "PBEsol": 1.765, "LDA": 1.817, "HSE06": 1.975}, "barrier_of_the_step_through_the_defect_upwards_and_downwards_eV": {"r²SCAN+rVV10": [2.055, 1.872], "r²SCAN": [2.091, 1.913], "PBEsol": [1.791, 1.623], "LDA": [1.841, 1.664], "HSE06": [2.024, 1.846]}, "highest_climb_to_pass_the_defect_upwards_and_downwards_eV": {"r²SCAN+rVV10": [2.177, 2.171], "r²SCAN": [2.204, 2.198], "PBEsol": [1.932, 1.926], "LDA": [1.993, 1.987], "HSE06": [2.145, 2.138]}, "agreement": "The methods agree on the sign of the defect's binding energy to the wall, and span 6% of the largest value. The methods agree on the sign of the barrier of the step through the defect, as the mean of its two directions, less the clean wall's, and span 43% of the largest value. The methods agree on the sign of the highest climb to pass the defect, in the harder direction, less the clean wall's barrier, and span 6% of the largest value.", "as_the_wall_passes": {"states": ["defect deep in A", "wall 3.7 Å below the defect", "top of band 1", "wall 0.9 Å below the defect", "top of band 2", "wall 1.9 Å above the defect", "top of band 3", "wall 4.7 Å above the defect", "defect deep in B"], "energies_eV": {"r²SCAN+rVV10": [0.0, -0.006, 2.0, -0.164, 1.891, 0.019, 2.013, 0.003, 0.0], "r²SCAN": [0.0, -0.006, 2.032, -0.159, 1.932, 0.019, 2.045, 0.003, 0.0], "PBEsol": [0.0, -0.003, 1.754, -0.161, 1.63, 0.006, 1.771, 0.002, 0.0], "LDA": [0.0, -0.004, 1.809, -0.169, 1.672, 0.008, 1.823, 0.002, 0.0], "HSE06": [0.0, -0.005, 1.961, -0.164, 1.86, 0.014, 1.981, 0.002, 0.0]}}, "in_r²SCAN+rVV10": {"clean_wall_energy_mJ_per_m2": 208, "single_domain": {"lattice_Å": {"a": 3.228, "c": 4.846}, "tensile_stress_GPa": {"a": 16.4, "c": 0.0}, "change_of_polarisation_as_the_wall_passes_by_Berry_phases_µC_per_cm2": 232.2}, "deep_in_A": {"Sc in place of Al": {"distances_to_the_nearest_counter_ions_Å": [2.08, 2.08, 2.09, 2.1, 2.72], "Bader_charge": 1.91}, "furthest_move_of_a_host_atom": "N, by 0.19 Å"}, "deep_in_B": {"Sc in place of Al": {"distances_to_the_nearest_counter_ions_Å": [2.08, 2.08, 2.09, 2.1, 2.72], "Bader_charge": 1.91}, "furthest_move_of_a_host_atom": "N, by 0.19 Å"}, "at_the_lowest_of_the_wall's_places": {"Sc in place of Al": {"distances_to_the_nearest_counter_ions_Å": [2.08, 2.08, 2.09, 2.16, 2.6], "Bader_charge": 1.91}, "furthest_move_of_a_host_atom": "N, by 0.18 Å"}}, "from_the_last_filled_level_to_the_first_empty_one_on_the_k-mesh_deep_in_A_deep_in_B_and_at_the_lowest_place_eV": {"r²SCAN+rVV10": [4.8, 4.8, 4.7], "HSE06": [5.56, 5.56, 5.52], "with_the_walls_and_no_defect": {"r²SCAN+rVV10": 4.79, "HSE06": 5.54}}, "structure_in_r²SCAN+rVV10": {"about": "The atoms within 3.9 Å of the defect at the lowest of the wall's places, in Å from it.", "atoms": ["Sc 0.000 0.000 0.000", "N -0.339 1.764 1.040", "N -0.339 -1.765 1.040", "N 0.124 0.000 -2.088", "N 2.161 0.000 -0.010", "N -2.603 0.000 0.025", "Al 2.039 0.000 -1.946", "Al -2.225 -1.676 0.981", "Al -2.225 1.676 0.981", "Al 2.648 -1.604 0.925", "Al 2.648 1.604 0.925", "Al 0.217 -3.259 0.042", "Al 0.217 3.259 0.042", "Al 0.226 -1.645 2.847", "Al 0.226 1.645 2.847", "Al -0.393 -1.634 -2.881", "Al -0.393 1.634 -2.881", "Al -2.778 0.000 -1.942", "N 0.114 -3.224 -1.909", "N 0.114 3.224 -1.909", "N -0.296 0.000 3.743", "N 2.133 -1.616 2.808", "N 2.133 1.617 2.807", "N 2.153 -3.230 0.019", "N 2.153 3.230 0.019"]}, "run_times": ["r²SCAN+rVV10 relaxation of the unit cell in our DFT code, with starts or steps proposed by the learned potential PET-MAD, and its Berry phases, 2 runs (4 atoms): 26 to 50 s each on 8 vCPUs (AMD EPYC).", "r²SCAN+rVV10 relaxations and elastic bands of a clean wall in our DFT code, with starts or steps proposed by the learned potential PET-MAD (36 atoms): 492 s on 8 vCPUs (AMD EPYC).", "r²SCAN+rVV10 single points in our DFT code, with a search for lower electronic states (36 atoms): 27 s on 8 vCPUs (AMD EPYC).", "r²SCAN+rVV10 relaxations and elastic bands of the clean wall in the defect's cell, in our DFT code, with starts or steps proposed by the learned potential PET-MAD (216 atoms): 2,561 s on 16 vCPUs (AMD EPYC).", "r²SCAN+rVV10 relaxations of the defect with the wall at one place, in our DFT code, with starts or steps proposed by the learned potential PET-MAD, 6 runs (216 atoms): 152 to 467 s each on 16 vCPUs (Intel Xeon).", "r²SCAN+rVV10 relaxations in our DFT code, where the defect's forms at the wall's places differed, from each other's: 7 s on 16 vCPUs (Intel Xeon).", "r²SCAN+rVV10 elastic bands of one step of the wall, in our DFT code, with starts or steps proposed by the learned potential PET-MAD, 3 runs (216 atoms): 1,089 to 1,567 s each on 16 vCPUs (AMD EPYC, Intel Xeon).", "r²SCAN+rVV10 single points in our DFT code, with a search for lower electronic states, 2 runs (216 atoms): 228 to 575 s each on 16 vCPUs (AMD EPYC, Intel Xeon).", "r²SCAN relaxation of the unit cell in our DFT code, with starts or steps proposed by the learned potential PET-MAD, and its Berry phases, 2 runs (4 atoms): 22 to 28 s each on 8 vCPUs (AMD EPYC).", "r²SCAN single points in our DFT code, with a search for lower electronic states, 2 runs (216 atoms): 159 to 1,229 s each on 16 vCPUs (AMD EPYC, AMD EPYC 9755).", "PBEsol relaxation of the unit cell in our DFT code, with starts or steps proposed by the learned potential PET-MAD, and its Berry phases, 2 runs (4 atoms): 20 to 32 s each on 8 vCPUs (AMD EPYC).", "PBEsol single points in our DFT code, with a search for lower electronic states, 2 runs (216 atoms): 187 to 376 s each on 16 vCPUs (AMD EPYC, Intel Xeon).", "LDA relaxation of the unit cell in our DFT code, with starts or steps proposed by the learned potential PET-MAD, and its Berry phases, 2 runs (4 atoms): 17 to 19 s each on 8 vCPUs (AMD EPYC).", "LDA single points in our DFT code, with a search for lower electronic states, 2 runs (216 atoms): 195 to 212 s each on 16 vCPUs (AMD EPYC, Intel Xeon).", "HSE06 relaxation of the unit cell in our DFT code, with starts or steps proposed by the learned potential PET-MAD, 2 runs (4 atoms): 19 to 23 s each on 8 vCPUs (AMD EPYC).", "HSE06 single points in our DFT code, with a search for lower electronic states (216 atoms): 3,242 s on 16 vCPUs (Intel Xeon 6975P-C).", "HSE06 single points in our DFT code, with a search for lower electronic states (216 atoms): 107 s on one H100."]}